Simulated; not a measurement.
{"formula": "TiTaGaC", "space_group": "P6_3mc", "property": "Bader charges", "method": {"name": "r²SCAN, with Bader's analysis of the density", "program": "our DFT code", "known_error": "In our tests on over 100 crystals, our DFT code's and VASP's mean charges of an element differed by 0.01 e in the median, and by about 0.3 e at most, in perchlorates, where our DFT code's match a calculation with all the electrons."}, "notes": ["A Bader charge is not an oxidation state: in a salt it's usually smaller, and in an alloy it also counts how the atoms share the space.", "Our own script averages the atoms' charges, and gives any maximum of the density on a bond between two like atoms of a non-metal or metalloid to those atoms.", "Electrons between the atoms, as in an electride, count as an atom's unless the density has a maximum there.", "The values leave out spin–orbit coupling."], "structure": {"cell": {"a": 3.077, "c": 13.481}, "sites": [["Ti", "2b", "1/3", "2/3", 0], ["Ta", "2b", "1/3", "2/3", 0.3222], ["Ga", "2b", "1/3", "2/3", 0.6591], ["C", "2a", 0, 0, 0.4156]], "relaxed_in": "r²SCAN", "starting_structure": "a calculated one from the Open Quantum Materials Database"}, "values": {"mean_charges_e": {"Ti": 1.51, "Ta": 1.32, "Ga": -0.81, "C": -2.03}, "mean_basin_volumes_Å3": {"Ti": 9.6, "Ta": 13.8, "Ga": 20.0, "C": 11.9}}, "ground_state": {"method": "r²SCAN", "program": "our DFT code", "energy_above_hull_meV_per_atom": 0, "magnetic_order": "none"}, "run_times": {"this_property": ["Our DFT code, r²SCAN single point with Bader charges (8 atoms, 1,024 k-points): 38 s on 4 vCPUs (AMD EPYC)."]}}